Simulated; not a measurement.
{"film": "RuAl", "face": "RuAl(100)", "precursor": "Ru(C6H6)(chd)", "co_reactants": ["Al(CH3)2Cl", "H2"], "abbreviations": {"chd": "1,3-cyclohexadiene, C6H8", "C6H6": "benzene, C6H6"}, "about": "A calculated cycle of thermal atomic layer deposition (ALD), in growth on one face of the film itself, so it says nothing of nucleation on another material. Its values are calculated, and use a measurement only where they say so. The precursor and the process may never have been tried, and volatility wasn't calculated. * marks an adsorbed species, (g) a gas and (s) a solid. Formulas show which atoms are joined, and no multiple bonds.", "caveat": "In rev-vdW-DF2's tests of this slab with Cl, CO and an adatom, a finer k-mesh than the energies' moved an energy of adsorption by up to 0.02 eV (0.9%), a wider cell (where the site was the same) by 0.02 eV (0.9%), and more held layers by 0.02 eV (1.2%), where the percentages are of those energies' mean size.", "series": ["Thermal ALD on RuAl(100) with Al(CH3)2Cl and then H2, in which the metal's precursor changes", "Thermal ALD on RuAl(100) from Ru(C6H6)(chd), in which the co-reactant changes", "Thermal ALD from Ru(C6H6)(chd) and Al(CH3)2Cl and then H2, in which the film or its face changes"], "conditions": "Ru(C6H6)(chd) at 10 Pa for 2 s, then Al(CH3)2Cl at 100 Pa for 10 s, then H2 at 100 Pa for 10 s, each followed by 5 s in vacuum. Single Al(CH3)2Cl units are in equilibrium with larger molecules, which are taken to land as such units with no barrier.", "method": {"slab": "The slab was cut from the crystal at rev-vdW-DF2's lattice (a = 2.993 Å), and is 8.8 Å thick, with its lowest 57% of atoms held and Al outermost. In rev-vdW-DF2 it had the lowest surface energy of 8 endings of 5 low-index faces that aren't polar, each in its smallest cell, at chemical potentials midway between those of the film's equilibria with its two neighbouring solids.", "dft": "Plane-wave PAW DFT in our DFT code. Each adsorbed fragment and each step was calculated alone on a slab about 11 to 14 Å wide. Learned potentials proposed poses and paths, and rev-vdW-DF2 gave the structures and the adsorbates' harmonic vibrations. r²SCAN+rVV10, optB88-vdW and RPBE are single points on those. optB88-vdW is close kin to rev-vdW-DF2, so their agreement shows little. RPBE has no dispersion, and can leave a molecule unbound on those structures, which acts as a false barrier to its landing, so its kinetics means little for bulky precursors.", "network": "The steps were listed by rule: the loss of each ligand, the scissions of small fragments, chosen transfers of H and of ligands, and the ways to volatile products. A step outside that list may be faster. A metal complex or silane that any of our cycles doses is taken only in the pose in which it lands, even where a step makes it on the face. Some have a form that is lower by 0.2 to about 2 eV, so such a step can be far too slow. A larger ligand breaks down only by the one or two routes that a rough search with the learned potential PET-MAD found easiest, and takes H in one order. That choice matters: for one Ru precursor, adding other cycles' carbon fragments cut the growth 7 to 600 times, and the precursor's own deposition thousands of times. The co-reactant by itself runs on all this cycle's steps, which depend on the precursor's ligands, so its own deposit, and whether growth counts as self-limited, can differ greatly between cycles on one face.", "rates": "Harmonic transition-state theory, on the adsorbates' own modes less a saddle's lowest, with those under 50 cm⁻¹ raised to that, and ideal gases with their full entropy. There's no tunnelling, and equivalent paths count once. Diffusion and a molecule's landing in its adsorbed state are assumed to have no barrier. An atom joins or leaves a solid, with no barrier, as a bare adatom. On a flat face a lone one usually lies well above the solid, so the last ligand may leave more easily at a real step or island. A metal atom can also do so with one of the face's O, as at a kink, and in a further run with one halogen. Either can give etching, which may or may not be real. Where DFT's layers of a compound film's own elements, or of Al or Zn, gather into islands, atoms also pass straight between those and the solids, which can speed etching as well as growth, though a step's values are a lone adatom's. Other atoms first have to leave theirs.", "simulation": "Our own mean-field rate equations, with 15 sites a nm² and nothing fitted to measurements, ran from the clean face for up to 100 cycles. Residues can go on building up for thousands, so even a growth that isn't marked as still changing may later fall, or stop. By-products never return, one with a metal, Si or B but no C or H leaves no faster than its vapour pressure in that functional allows (where it isn't also a reactant, and the calculated solids and 100 Pa of O2 can make it up; RPBE's is often many powers of ten above the others', and can give false etching), and the face keeps its structure. In a cycle, residues stay on top and block the face, and a solid that their chemical potentials favour is only noted. The precursor was also run by itself, on the steps that all its cycles on this face share, and once more with its metal's carbides, nitrides, oxides and phosphides free to grow and one atomic layer of the film within reach. Any carbon of its own can also become graphite, with no barrier, in a third such run, and in no other. In those three its own O, and its N except on a nitride, are crowded as its other fragments are. No other solid has a surface of its own, so the model can miss the growth of an oxide that ends a real window. The cycles ended sooner only where they repeated exactly, or were very slow to integrate. Any others are marked as still changing if their deposit varied by over 5% plus 0.005 atoms a nm² in the last 30, unless they swing. A swing's mean can depend on the time steps. The metal and each calculated compound of the film's two elements can grow, with no barrier to nucleation or to mixing, though a bare metal atom reaches a compound only through its pure solid, and one atomic layer of the earlier film can react in each cycle, or in the whole of a reactant's run by itself. Many windows rest on that depth. Bare foreign adatoms that are under 1e-20 a site name no solid, unless the face also holds islands of them, or bare carbon chains. A gas whose solids weren't calculated is assumed to have another halide's vapour pressure: RuCl3 takes RuI3's. In rev-vdW-DF2 at 300 °C, 37 pairs of one metal's like chlorides, bromides and iodides, of which at least one was under 100 Pa, differed by a mean 0.8 powers of ten (6% of the free energy of vaporisation), and Mo's and Rh's fluorides by up to 4.", "crowding": "A fragment's binding weakens as in DFT's layers of it, or of one with the same two or more atoms other than H, and steeply beyond the densest, which a small cell can make too sharp for a large ligand. Any other, and NH3, is raised by the layer's spreading pressure times its van der Waals footprint, and if it's volatile by at most its binding. Any attraction in DFT's layers is left out, unless single atoms gather into islands. A gas with a calculated vapour pressure counts as volatile above 1e-4 Pa, a sharp switch that can itself start or stop the growth. Only this cycle's own layers lend their curves, so another cycle on this face may crowd the same fragment differently. A molecule that may lie on top of the layer takes almost no room, so one that evaporates slowly can pile up past a layer. A metal complex's saddle is raised as its reactants are, and any other by the mean of its two sides. There are no hydrogen bonds between unlike species, so NH3 and H2O are hindered too much. In 5678 of our rev-vdW-DF2 calculations of a fragment or a saddle in a layer of another, made after this rule was chosen, the mean rise was 0.52 eV, and 0.80 eV by this rule, whose mean error was 0.50 eV (77% of the rises' mean size). 40% of those layers were of O, CO, Cl or F, and 75% on pure metals. A full layer can jam, since a step's products need their whole size in it, which can give a false lack of growth. Growth can be very sensitive to those sizes: making one residue 7% smaller cut one cycle's a hundredfold, and giving fragments that differ only in H their own sizes, in place of one, moved some onsets by over 200 K, in several functionals alike. The model also assumes that H crowds only H, that bare metal atoms crowd only each other, that a co-reactant's own O, N, halogen, Si, B, Al or Zn species crowd only each other (but for O beside a halide or oxide precursor), and that all the rest crowd each other. In DFT's layers those groups do crowd each other. The assumption stands in for a real layer's defects and for reactions on top of it, so the groups' amounts can add up to more than a real face holds. One further run has a single group. Where a layer was calculated in two cells, and its lone fragment binds more strongly in the wider one than in the narrower, that gain is left out, as is any smaller repulsion."}, "checks_against_measurements": ["This model missed our pass mark against published processes (70% of each outcome right, and temperatures within 50 K, better than guessing their median and 75% in order). So did an earlier version, whose cases guided its changes. It ran at its own doses, on flat faces, and is fitted to no case, but wasn't built blind to any. Growth counted, self-limited or not, at any temperature that the paper tried, unless one foreign solid stayed favoured. The figures are rev-vdW-DF2's. Its new cases are too few for a pass. Of 6 processes that grew the metal, it grew it in 3, but all of those are just old cases with one more dose. In 6 that grew an oxide or a nitride, it grew no metal, but nothing else either. For 7 precursors, its temperatures of decomposition were a mean 219 K from the published ones (42% of the absolute temperature; +162 K with its sign), or 120 K (23%; +40 K) if their carbon can become graphite, against 85 K for guessing their median. Many of the published ones are only upper bounds, and one is disputed. On the old cases, which are no test of the changes, it grew the metal in 19 of the 24 that did (RPBE in 4, and rev-vdW-DF2 in 2 if every adsorbate crowds every other), and wrongly in 3 of the 11 that didn't. It was off by 78 K (16%; +58 K) in 18 lowest reported temperatures of growth, against 47 K for guessing, and by 267 K (50%; +255 K) in 8 of decomposition, or 126 K (24%; +37 K) with graphite, against 86 K. Temperatures outside 50 to 650 °C count as those ends, and without graphite 9 of the 15 precursors didn't decompose below 650 °C. Most of the processes that grew the metal burn the ligands of Ru, Rh or Ir, and none confirms the model's growth from a chloride, or of a silicide or an aluminide.", "Against the tabulated enthalpies of 26 whole reactions of 12 precursors (halides, carbonyls and RuO₄), for each molecule of precursor, the mean absolute error was 1.57 eV (47% of the mean size) in rev-vdW-DF2, 1.59 (47%) in r²SCAN+rVV10, 1.94 (57%) in optB88-vdW and 1.76 (52%) in RPBE. Every one was too far uphill in every method, so the methods' spread doesn't show this error. VASP repeated three of them in all but RPBE, and was a further 0.05 to 0.36 eV uphill (2% to 13% of the error). In rev-vdW-DF2, 93 differences between them of over 0.3 eV (5.1 on average) were 15% off, and 95% had the right sign. So rev-vdW-DF2 missed our pass mark (0.5 eV and 15%). For 3 that burn two precursors' ligands, the mean absolute error was 5.53 eV (8.9% of the mean size) in rev-vdW-DF2, 4.46 (7.1%) in r²SCAN+rVV10, 5.67 (9.1%) in optB88-vdW and 4.88 (7.8%) in RPBE. So rev-vdW-DF2 missed our pass mark (the same).", "Against 15 barriers of small molecules on Ru, Rh, Ir and NiAl, derived from measurements (three are those of functionals that match molecular beams, one of them RPBE), the mean absolute error was 0.41 eV (46% of the mean size) in rev-vdW-DF2, 0.50 (55%) in r²SCAN+rVV10, 0.35 (39%) in optB88-vdW and 0.16 (18%) in RPBE. On average rev-vdW-DF2 put the 7 from the gas 0.56 eV (77%) too low, the 5 splittings on the surface 0.29 eV (31%) too low and the 3 recombinations 0.28 eV (22%) too high. In rev-vdW-DF2, 29 differences between them of over 0.2 eV (0.87 on average) were 58% off, and 86% had the right sign. So rev-vdW-DF2 missed our pass mark (0.2 eV and 25%, with differences under 50% off and 85% right in sign). RPBE met it. Trends between faces are barely tested. No measured case had a halogen, a precursor or a large ligand, or was on Mo or a silicide.", "Against 9 binding energies of H, O and small molecules on Ru, Rh and Ir, derived from measurements, the mean absolute error was 0.33 eV (29% of the mean size) in rev-vdW-DF2, 0.49 (43%) in r²SCAN+rVV10, 0.33 (29%) in optB88-vdW and 0.29 (25%) in RPBE. In rev-vdW-DF2, all of them were too strong. RPBE's error is mostly that of NH₃ and two alkanes, which it binds too weakly or not at all. In rev-vdW-DF2, 7 differences between them of over 0.2 eV (0.61 on average) were 25% off, and 100% had the right sign. So rev-vdW-DF2 missed our pass mark (0.2 eV and 25%, with differences under 50% off and 85% right in sign). Trends between faces are barely tested. No measured case had a halogen, a precursor or a large ligand, or was on Mo or a compound."], "this_network": {"fragments": 77, "steps": {"with a saddle": 89, "with no saddle on their lowest proposed path": 4, "with an estimated top": 6, "dropped, since a fragment of theirs falls apart by itself": 1}, "layers": 13}, "how_steps_are_given": "Each functional's list is the reaction energy and the barrier (electronic, in eV), and log10 of the rate constant per second at 200, 300 and 400 °C. All are for the bare face, and count from reactants that lie apart, so crowding changes them. A rate is the constant times each reactant's coverage, and a landing's is for one site at its dose's pressure. The bonds and the prefactor are rev-vdW-DF2's, and the prefactor goes with the electronic barrier at 300 °C. The lists of fastest steps rank only scissions, chosen transfers and desorption, and not additions or most other reverse steps, which may be faster.", "cycle": {"simulation": "rev-vdW-DF2's at 450 °C", "outcome": "self-limited growth, off the film's composition, with solid C favoured", "its last cycle's balance for each Ru atom, to two figures, without traces but with side reactions, which an endless supply of gas can make huge": "Ru(C6H6)(chd)(g) + 20 [Al(CH3)2Cl]2(g) + 280000 Al(CH3)2Cl(g) + 16 H2(g) → 0.1 Ru4Al13(s) + 0.56 RuAl2(s) + 0.024 RuAl6(s) + 140000 Al(CH3)3(g) + 120 AlH(CH3)2(g) + 140000 Al(CH3)Cl2(g) + 4.7 AlCl3(g) + 820 AlCl(g) + 0.36 chd(g) + 4.1 C6H6(g) + 14 C2H2(g) + 1700 CH3(g) + 0.12 CH4(g)", "route": "One closed route along that cycle's net flows, for one unit of RuAl2. Others run beside it, so its net reaction needn't be the balance. On balance this route takes up no H2.", "net": {"reaction": "Ru(C6H6)(chd)(g) + 16 Al(CH3)2Cl(g) → RuAl2(s) + 6 AlH(CH3)2(g) + 8 Al(CH3)Cl2(g) + 2 C6H6(g) + C2H2(g) + 10 CH3(g)", "electronic energy, and free energy at 200, 300 and 400 °C with each gas at 1 bar, in eV": {"rev-vdW-DF2": [22.17, 14.25, 12.95, 11.64], "r²SCAN+rVV10": [20.98, 13.06, 11.76, 10.45], "optB88-vdW": [21.84, 13.92, 12.62, 11.31], "RPBE": [20.38, 12.46, 11.16, 9.85]}, "agreement": "The functionals agree on the sign at 300 °C, where they differ by up to 1.79 eV, or 15% of its mean size.", "by_other_methods": {"about": "Enthalpy at 298 K, partly from measurement. The gases and the solid's free atoms are in each method, in Gaussians, with rev-vdW-DF2's vibrations. The atoms condense by their elements' measured enthalpies of sublimation (CRC Handbook, 2000), and a compound forms from its elements in rev-vdW-DF2. It has no spin–orbit coupling, whose lowering of a heavy atom would put deposition further downhill. No rate or simulation uses it. Against the tabulated enthalpies of 12 reductions of gaseous halides and oxides by H₂, the mean absolute error was 0.46 eV (20% of the mean size) in ωB97M-V, 0.55 (23%) in ωB97M(2) and 0.35 (15%) in CCSD(T). So ωB97M-V missed our pass mark (0.5 eV and 15%). On the 26 reactions by which the slabs' methods were checked, the mean absolute error was 0.72 eV (21% of the mean size) in ωB97M-V, 0.85 (25%) in ωB97M(2) and 0.32 (9.4%) in CCSD(T). On the 3 that burn ligands, the mean absolute error was 1.68 eV (2.7% of the mean size) in ωB97M-V, 1.68 (2.7%) in ωB97M(2) and 0.32 (2.1%) in CCSD(T) (on the 1 that gave a value). No scored case had Rh or Ir.", "enthalpy_at_25_°C_eV": {"CCSD(T)": 20.79, "ωB97M-V": 21.13, "ωB97M(2)": 21.94}}}, "doses": [{"dose": "Ru(C6H6)(chd)", "sum": "Ru(C6H6)(chd)(g) → Ru(cyclo[CH2CHCHCHCHCH])* + C6H6(g) + 1/2 H2(g)", "steps": [{"step": "Ru(C6H6)(chd)(g) → Ru(C6H6)(chd)*", "rev-vdW-DF2": [-0.63, 0.0, 3.7, 3.7, 3.6], "r²SCAN+rVV10": [-0.68, 0.0, 3.7, 3.7, 3.6], "optB88-vdW": [-0.75, 0.0, 3.7, 3.7, 3.6], "RPBE": [0.21, 0.21, -3.5, -2.8, -2.4]}, {"step": "Ru(C6H6)(chd)* → Ru(cyclo[CCHCHCHCHCH])(chd)* + H*", "rev-vdW-DF2": [-2.05, 0.66, 6.7, 7.6, 8.3], "r²SCAN+rVV10": [-1.82, 0.87, 4.5, 5.8, 6.7], "optB88-vdW": [-2.16, 0.67, 6.6, 7.5, 8.2], "RPBE": [-1.28, 1.18, 1.1, 3.0, 4.4], "bonds_at_the_saddle": "C–H 1.52 Å", "log10_prefactor": 13.4}, {"step": "Ru(cyclo[CCHCHCHCHCH])(chd)* → Ru(chd)* + cyclo[CCHCHCHCHCH]*", "rev-vdW-DF2": [0.25, 0.87, 4.0, 5.5, 6.6], "r²SCAN+rVV10": [0.34, 1.04, 2.3, 4.1, 5.4], "optB88-vdW": [0.17, 0.87, 4.1, 5.6, 6.7], "RPBE": [-0.4, 0.93, 3.5, 5.1, 6.2], "bonds_at_the_saddle": "Ru–C 3.34 Å", "log10_prefactor": 13.2}, {"step": "Ru(chd)* → Ru(cyclo[CH2CHCHCHCHCH])* + H*", "rev-vdW-DF2": [0.25, 0.57, 8.1, 9.0, 9.6], "r²SCAN+rVV10": [0.45, 0.59, 7.9, 8.8, 9.5], "optB88-vdW": [0.2, 0.63, 7.4, 8.4, 9.1], "RPBE": [0.24, 0.54, 8.4, 9.3, 9.8], "bonds_at_the_saddle": "C–H 1.45 Å", "log10_prefactor": 14.0}, {"step": "cyclo[CCHCHCHCHCH]* + H* → C6H6*", "rev-vdW-DF2": [-0.67, 1.22, 0.4, 2.6, 4.1], "r²SCAN+rVV10": [-0.73, 1.05, 2.1, 4.0, 5.4], "optB88-vdW": [-0.53, 1.38, -1.4, 1.1, 2.9], "RPBE": [-0.16, 1.38, -1.4, 1.1, 2.9], "bonds_at_the_saddle": "C–H 1.43 Å", "log10_prefactor": 13.3}, {"step": "C6H6* → C6H6(g)", "rev-vdW-DF2": [1.11, 1.11, 5.1, 7.1, 8.5], "r²SCAN+rVV10": [1.0, 1.0, 6.4, 8.2, 9.4], "optB88-vdW": [1.15, 1.15, 4.8, 6.8, 8.3], "RPBE": [0.08, 0.08, 13.0, 13.1, 13.1], "log10_prefactor": 16.9}, {"step": "2 H* → H2*", "times": "1/2", "rev-vdW-DF2": [0.34, 1.19, 0.7, 2.8, 4.3], "r²SCAN+rVV10": [0.15, 1.0, 2.8, 4.5, 5.8], "optB88-vdW": [0.44, 1.35, -1.0, 1.4, 3.2], "RPBE": [0.33, 1.31, -0.6, 1.8, 3.5], "bonds_at_the_saddle": "H–H 1.11 Å", "log10_prefactor": 13.3}, {"step": "H2* → H2(g)", "times": "1/2", "rev-vdW-DF2": [0.05, 0.05, 11.7, 11.7, 11.6], "r²SCAN+rVV10": [0.04, 0.04, 11.8, 11.7, 11.6], "optB88-vdW": [0.06, 0.06, 11.6, 11.6, 11.5], "RPBE": [-0.01, 0.0, 12.3, 12.1, 12.0], "log10_prefactor": 12.1}]}, {"dose": "Al(CH3)2Cl", "sum": "8/5 RuAl2(s) + 16 Al(CH3)2Cl(g) → 2/5 Ru4Al13(s) + 6 AlH(CH3)2(g) + 8 Al(CH3)Cl2(g) + 10 CH3(g) + C2*", "steps": [{"step": "Al(CH3)2Cl(g) → Al(CH3)2Cl*", "times": "16", "rev-vdW-DF2": [-1.77, 0.0, 4.7, 4.9, 4.8], "r²SCAN+rVV10": [-1.95, 0.0, 4.0, 4.8, 4.8], "optB88-vdW": [-1.79, 0.0, 4.5, 4.9, 4.8], "RPBE": [-0.88, 0.0, 4.9, 4.9, 4.8]}, {"step": "Al(CH3)2Cl* → Al(CH3)2* + Cl*", "times": "8", "rev-vdW-DF2": [0.54, 0.54, 7.4, 8.4, 9.1], "r²SCAN+rVV10": [0.68, 0.68, 6.0, 7.2, 8.1], "optB88-vdW": [0.52, 0.52, 7.7, 8.7, 9.3], "RPBE": [0.38, 0.46, 8.2, 9.1, 9.7], "bonds_at_the_saddle": "Al–Cl 3.73 Å", "log10_prefactor": 13.2}, {"step": "Al(CH3)2Cl* → Al(CH3)Cl* + CH3*", "times": "8", "rev-vdW-DF2": [0.43, 0.88, 3.9, 5.6, 6.7], "r²SCAN+rVV10": [0.64, 1.2, 0.5, 2.7, 4.3], "optB88-vdW": [0.36, 0.81, 4.7, 6.2, 7.2], "RPBE": [0.23, 0.79, 4.9, 6.4, 7.4], "bonds_at_the_saddle": "Al–C 3.41 Å", "log10_prefactor": 13.3}, {"step": "Al(CH3)2* → Al(CH3)* + CH3*", "times": "2", "rev-vdW-DF2": [0.34, 0.6, 6.4, 7.4, 8.2], "r²SCAN+rVV10": [0.66, 0.93, 2.8, 4.5, 5.7], "optB88-vdW": [0.33, 0.55, 6.9, 7.9, 8.6], "RPBE": [0.27, 0.68, 5.5, 6.7, 7.6], "bonds_at_the_saddle": "Al–C 3.56 Å", "log10_prefactor": 12.7}, {"step": "Al(CH3)Cl* + Cl* → Al(CH3)Cl2*", "times": "8", "rev-vdW-DF2": [-0.48, 0.04, 11.6, 11.7, 11.8], "r²SCAN+rVV10": [-0.62, 0.04, 11.6, 11.7, 11.8], "optB88-vdW": [-0.45, 0.04, 11.6, 11.7, 11.8], "RPBE": [-0.32, 0.13, 10.7, 11.0, 11.1], "bonds_at_the_saddle": "Al–Cl 3.89 Å", "log10_prefactor": 12.1}, {"step": "Al(CH3)Cl2* → Al(CH3)Cl2(g)", "times": "8", "rev-vdW-DF2": [2.19, 2.19, -4.9, -1.0, 1.8], "r²SCAN+rVV10": [2.31, 2.31, -6.1, -2.0, 0.9], "optB88-vdW": [2.25, 2.25, -5.4, -1.4, 1.4], "RPBE": [1.35, 1.35, 4.1, 6.5, 8.1], "log10_prefactor": 18.3}, {"step": "Al(CH3)* → Al* + CH3*", "times": "2", "rev-vdW-DF2": [-0.21, 0.18, 10.7, 11.0, 11.3], "r²SCAN+rVV10": [-0.04, 0.4, 8.4, 9.1, 9.6], "optB88-vdW": [-0.28, 0.11, 11.5, 11.7, 11.8], "RPBE": [-0.32, 0.21, 10.4, 10.8, 11.1], "bonds_at_the_saddle": "Al–C 2.97 Å", "log10_prefactor": 12.7}, {"step": "CH3* → CH2* + H*", "rev-vdW-DF2": [0.78, 1.94, -7.1, -3.8, -1.4], "r²SCAN+rVV10": [1.02, 2.0, -7.7, -4.3, -1.8], "optB88-vdW": [0.7, 2.04, -8.2, -4.7, -2.2], "RPBE": [0.83, 2.09, -8.7, -5.1, -2.5], "bonds_at_the_saddle": "C–H 1.45 Å", "log10_prefactor": 13.3}, {"step": "CH2* → CH* + H*", "rev-vdW-DF2": [0.54, 1.45, -1.0, 1.5, 3.2], "r²SCAN+rVV10": [0.58, 1.44, -0.9, 1.5, 3.3], "optB88-vdW": [0.58, 1.54, -2.0, 0.7, 2.5], "RPBE": [0.6, 1.62, -2.8, 0.0, 2.0], "bonds_at_the_saddle": "C–H 1.90 Å", "log10_prefactor": 14.2}, {"step": "CH3* → CH3(g)", "times": "10", "rev-vdW-DF2": [2.35, 2.35, -8.4, -4.3, -1.4], "r²SCAN+rVV10": [2.12, 2.12, -5.9, -2.2, 0.3], "optB88-vdW": [2.38, 2.38, -8.7, -4.5, -1.6], "RPBE": [2.03, 2.03, -5.0, -1.5, 1.0], "log10_prefactor": 16.4}, {"step": "CH* → C* + H*", "rev-vdW-DF2": [0.53, 1.45, -1.7, 0.8, 2.7], "r²SCAN+rVV10": [0.76, 1.45, -1.7, 0.9, 2.7], "optB88-vdW": [0.42, 1.48, -2.0, 0.6, 2.5], "RPBE": [0.43, 1.62, -3.5, -0.6, 1.4], "bonds_at_the_saddle": "C–H 1.67 Å", "log10_prefactor": 13.6}, {"step": "CH3* + C* → CH3C*", "rev-vdW-DF2": [0.09, 1.34, -1.5, 1.0, 2.8], "r²SCAN+rVV10": [0.0, 1.31, -1.1, 1.3, 3.0], "optB88-vdW": [0.18, 1.43, -2.4, 0.2, 2.1], "RPBE": [0.3, 1.49, -3.0, -0.3, 1.7], "bonds_at_the_saddle": "C–C 2.23 Å", "log10_prefactor": 12.8}, {"step": "CH3C* → CH2C* + H*", "rev-vdW-DF2": [0.16, 0.7, 6.6, 7.7, 8.5], "r²SCAN+rVV10": [0.22, 0.78, 5.7, 6.9, 7.8], "optB88-vdW": [0.13, 0.68, 6.8, 7.9, 8.6], "RPBE": [0.19, 0.79, 5.6, 6.9, 7.8], "bonds_at_the_saddle": "C–H 1.85 Å", "log10_prefactor": 13.8}, {"step": "CH2C* → CHC* + H*", "rev-vdW-DF2": [0.17, 0.81, 5.5, 6.8, 7.7], "r²SCAN+rVV10": [0.38, 1.03, 3.2, 4.9, 6.1], "optB88-vdW": [0.09, 0.74, 6.3, 7.4, 8.2], "RPBE": [0.11, 0.81, 5.5, 6.8, 7.7], "bonds_at_the_saddle": "C–H 1.82 Å", "log10_prefactor": 13.9}, {"step": "CHC* → C2* + H*", "rev-vdW-DF2": [0.29, 0.69, 6.6, 7.7, 8.4], "r²SCAN+rVV10": [0.27, 0.68, 6.6, 7.7, 8.5], "optB88-vdW": [0.2, 0.64, 7.1, 8.1, 8.8], "RPBE": [0.33, 0.81, 5.3, 6.6, 7.5], "bonds_at_the_saddle": "C–H 1.88 Å", "log10_prefactor": 13.7}, {"step": "Al(CH3)2* + H* → AlH(CH3)2*", "times": "6", "rev-vdW-DF2": [-0.85, 0.23, 10.9, 11.3, 11.6], "r²SCAN+rVV10": [-1.06, 0.22, 11.0, 11.4, 11.6], "optB88-vdW": [-0.81, 0.24, 10.8, 11.2, 11.5], "RPBE": [-0.76, 0.24, 10.8, 11.2, 11.5], "bonds_at_the_saddle": "Al–H 3.69 Å", "log10_prefactor": 13.3}, {"step": "AlH(CH3)2* → AlH(CH3)2(g)", "times": "6", "rev-vdW-DF2": [1.99, 1.99, -1.8, 1.7, 4.1], "r²SCAN+rVV10": [2.23, 2.23, -4.4, -0.4, 2.3], "optB88-vdW": [1.97, 1.97, -1.6, 1.9, 4.3], "RPBE": [1.28, 1.28, 5.8, 8.0, 9.5], "log10_prefactor": 19.2}, {"step": "4/5 RuAl2(s) + Al* → 1/5 Ru4Al13(s)", "times": "2", "reaction_energy_eV": {"rev-vdW-DF2": -0.85, "r²SCAN+rVV10": -1.13, "optB88-vdW": -0.81, "RPBE": -0.8}}]}, {"dose": "H2", "sum": "2/5 Ru4Al13(s) + Ru(cyclo[CH2CHCHCHCHCH])* + 1/2 H2(g) + C2* → 13/5 RuAl2(s) + C6H6(g) + C2H2(g)", "steps": [{"step": "H2(g) → H2*", "times": "1/2", "rev-vdW-DF2": [-0.05, 0.0, 5.8, 5.7, 5.7], "r²SCAN+rVV10": [-0.04, 0.0, 5.8, 5.7, 5.7], "optB88-vdW": [-0.06, 0.0, 5.8, 5.7, 5.7], "RPBE": [0.01, 0.01, 5.8, 5.7, 5.7]}, {"step": "H2* → 2 H*", "times": "1/2", "rev-vdW-DF2": [-0.34, 0.86, 1.5, 2.9, 3.9], "r²SCAN+rVV10": [-0.15, 0.84, 1.6, 3.0, 4.0], "optB88-vdW": [-0.44, 0.91, 0.9, 2.4, 3.4], "RPBE": [-0.33, 0.98, 0.2, 1.8, 3.0], "bonds_at_the_saddle": "H–H 1.11 Å", "log10_prefactor": 10.4}, {"step": "1/5 Ru4Al13(s) → 4/5 RuAl2(s) + Al*", "times": "13/4", "reaction_energy_eV": {"rev-vdW-DF2": 0.85, "r²SCAN+rVV10": 1.13, "optB88-vdW": 0.81, "RPBE": 0.8}}, {"step": "Ru(cyclo[CH2CHCHCHCHCH])* + H* → Ru(chd)*", "rev-vdW-DF2": [-0.25, 0.32, 9.1, 9.8, 10.2], "r²SCAN+rVV10": [-0.45, 0.14, 11.0, 11.3, 11.6], "optB88-vdW": [-0.2, 0.43, 7.9, 8.8, 9.4], "RPBE": [-0.24, 0.3, 9.3, 9.9, 10.4], "bonds_at_the_saddle": "C–H 1.45 Å", "log10_prefactor": 12.6}, {"step": "Ru(chd)* → Ru* + chd*", "note": "Its top isn't a converged saddle, but is held where a learned potential's was.", "rev-vdW-DF2": [0.91, 1.69, -4.6, -1.7, 0.4], "r²SCAN+rVV10": [1.27, 1.98, -7.7, -4.2, -1.7], "optB88-vdW": [0.73, 1.58, -3.4, -0.7, 1.3], "RPBE": [0.86, 1.76, -5.3, -2.2, -0.1], "log10_prefactor": 13.2}, {"step": "chd* → cyclo[CH2CHCHCHCHCH]* + H*", "rev-vdW-DF2": [0.14, 1.09, 3.0, 4.9, 6.2], "r²SCAN+rVV10": [0.38, 1.2, 1.8, 3.9, 5.4], "optB88-vdW": [0.06, 1.07, 3.3, 5.1, 6.4], "RPBE": [0.17, 1.1, 2.9, 4.8, 6.1], "bonds_at_the_saddle": "C–H 1.85 Å", "log10_prefactor": 14.5}, {"step": "cyclo[CH2CHCHCHCHCH]* → C6H6* + H*", "rev-vdW-DF2": [-0.07, 0.96, 4.8, 6.6, 7.8], "r²SCAN+rVV10": [-0.02, 0.88, 5.7, 7.2, 8.3], "optB88-vdW": [-0.11, 0.94, 5.0, 6.7, 7.8], "RPBE": [-0.12, 0.84, 6.1, 7.6, 8.6], "bonds_at_the_saddle": "C–H 1.70 Å", "log10_prefactor": 15.0}, {"step": "C6H6* → C6H6(g)", "values": "as above"}, {"step": "C2* + H* → CHC*", "rev-vdW-DF2": [-0.29, 0.4, 8.3, 9.1, 9.6], "r²SCAN+rVV10": [-0.27, 0.42, 8.1, 8.9, 9.4], "optB88-vdW": [-0.2, 0.44, 7.9, 8.7, 9.3], "RPBE": [-0.33, 0.47, 7.5, 8.4, 9.0], "bonds_at_the_saddle": "C–H 1.88 Å", "log10_prefactor": 12.5}, {"step": "CHC* + H* → C2H2*", "rev-vdW-DF2": [-0.5, 0.52, 7.7, 8.7, 9.4], "r²SCAN+rVV10": [-0.53, 0.35, 9.5, 10.1, 10.6], "optB88-vdW": [-0.55, 0.61, 6.7, 7.8, 8.6], "RPBE": [-0.64, 0.63, 6.5, 7.7, 8.5], "bonds_at_the_saddle": "C–H 1.79 Å", "log10_prefactor": 13.2}, {"step": "C2H2* → C2H2(g)", "rev-vdW-DF2": [1.75, 1.75, -1.6, 1.5, 3.7], "r²SCAN+rVV10": [1.64, 1.64, -0.4, 2.5, 4.6], "optB88-vdW": [1.84, 1.84, -2.5, 0.8, 3.1], "RPBE": [1.39, 1.39, 2.2, 4.7, 6.4], "log10_prefactor": 17.0}, {"step": "Ru* → Ru(s)", "reaction_energy_eV": {"rev-vdW-DF2": -1.54, "r²SCAN+rVV10": -1.83, "optB88-vdW": -1.37, "RPBE": -1.11}}, {"step": "4/13 Ru(s) + Al* → 1/13 Ru4Al13(s)", "times": "13/4", "reaction_energy_eV": {"rev-vdW-DF2": -1.43, "r²SCAN+rVV10": -1.78, "optB88-vdW": -1.38, "RPBE": -1.39}}]}]}, "competing_reactions": {"fastest_steps_of_each_reactant_and_ligand": {"Ru(C6H6)(chd)*": [{"step": "Ru(C6H6)(chd)* → Ru(C6H6)(chd)(g)", "rev-vdW-DF2": [0.63, 0.63, 11.2, 12.2, 12.8], "r²SCAN+rVV10": [0.68, 0.68, 10.7, 11.8, 12.5], "optB88-vdW": [0.75, 0.75, 9.9, 11.1, 12.0], "RPBE": [-0.21, 0.0, 13.0, 13.1, 13.1], "log10_prefactor": 17.7}, {"step": "Ru(C6H6)(chd)* → Ru(cyclo[CCHCHCHCHCH])(chd)* + H*", "values": "as above"}, {"step": "Ru(C6H6)(chd)* → Ru(cyclo[CH2CHCHCHCHCH])(C6H6)* + H*", "rev-vdW-DF2": [-1.12, 0.76, 5.3, 6.4, 7.2], "r²SCAN+rVV10": [-0.7, 0.98, 3.0, 4.5, 5.5], "optB88-vdW": [-1.29, 0.8, 4.9, 6.1, 6.9], "RPBE": [-0.47, 1.12, 1.4, 3.2, 4.5], "bonds_at_the_saddle": "C–H 1.58 Å", "log10_prefactor": 13.1}], "Al(CH3)2Cl*": [{"step": "Al(CH3)2Cl* → Al(CH3)2* + Cl*", "values": "as above"}, {"step": "Al(CH3)2Cl* → Al(CH3)Cl* + CH3*", "values": "as above"}, {"step": "Al(CH3)2Cl* → Al(CH3)2Cl(g)", "rev-vdW-DF2": [1.77, 1.77, 0.4, 3.6, 5.7], "r²SCAN+rVV10": [1.95, 1.95, -1.5, 2.0, 4.4], "optB88-vdW": [1.79, 1.79, 0.3, 3.4, 5.6], "RPBE": [0.88, 0.88, 9.9, 11.4, 12.4], "log10_prefactor": 19.2}], "H2*": [{"step": "H2* → H2(g)", "values": "as above"}, {"step": "H2* → 2 H*", "values": "as above"}], "chd*": [{"step": "chd* → cyclo[CH2CHCHCHCHCH]* + H*", "values": "as above"}, {"step": "chd* → chd(g)", "rev-vdW-DF2": [1.75, 1.75, -0.1, 3.1, 5.3], "r²SCAN+rVV10": [1.69, 1.69, 0.6, 3.7, 5.8], "optB88-vdW": [1.82, 1.82, -0.8, 2.5, 4.8], "RPBE": [0.72, 0.72, 10.9, 12.2, 13.0], "log10_prefactor": 18.5}], "C6H6*": [{"step": "C6H6* → C6H6(g)", "values": "as above"}, {"step": "C6H6* → cyclo[CCHCHCHCHCH]* + H*", "rev-vdW-DF2": [0.67, 1.88, -4.6, -1.3, 1.1], "r²SCAN+rVV10": [0.73, 1.79, -3.6, -0.4, 1.8], "optB88-vdW": [0.53, 1.91, -4.9, -1.5, 0.9], "RPBE": [0.16, 1.55, -1.0, 1.7, 3.6], "bonds_at_the_saddle": "C–H 1.43 Å", "log10_prefactor": 15.3}], "CH3*": [{"step": "CH3* → CH2* + H*", "values": "as above"}, {"step": "CH3* → CH3(g)", "values": "as above"}]}, "the_precursor_alone": {"about": "One dose and purge of the precursor on the clean face at 400 °C, in rev-vdW-DF2's simulation.", "gases_given_off_less_taken_up_per_nm2": {"H2(g)": 0.89, "Ru(C6H6)(chd)(g)": -0.85, "C6H6(g)": 0.54}, "left_on_each_nm2": {"Ru(cyclo[CH2CHCHCHCHCH])*": 0.76, "cyclo[CCCCHCHCH]*": 0.2, "cyclo[CCCHCHCHCH]*": 0.13, "Ru(C6H6)*": 0.066}, "one_of_its_routes": "Ru(C6H6)(chd)(g) → Ru(cyclo[CH2CHCHCHCHCH])* + C6H6(g) + 1/2 H2(g)", "steps": [{"step": "Ru(C6H6)(chd)(g) → Ru(C6H6)(chd)*", "values": "as above"}, {"step": "Ru(C6H6)(chd)* → Ru(cyclo[CCHCHCHCHCH])(chd)* + H*", "values": "as above"}, {"step": "Ru(cyclo[CCHCHCHCHCH])(chd)* → Ru(chd)* + cyclo[CCHCHCHCHCH]*", "values": "as above"}, {"step": "Ru(chd)* → Ru(cyclo[CH2CHCHCHCHCH])* + H*", "values": "as above"}, {"step": "cyclo[CCHCHCHCHCH]* + H* → C6H6*", "values": "as above"}, {"step": "C6H6* → C6H6(g)", "values": "as above"}, {"step": "2 H* → H2*", "times": "1/2", "values": "as above"}, {"step": "H2* → H2(g)", "times": "1/2", "values": "as above"}]}, "by_thermodynamics": {"about": "Each reactant's most favourable overall reaction by itself or with the film, whatever its rate, among the calculated solids and this network's gases, by rev-vdW-DF2's free energy at 300 °C.", "Ru(C6H6)(chd)": {"reaction": "Ru(C6H6)(chd)(g) → Ru(s) + 17/2 C(s) + 7/2 CH4(g)", "electronic energy, and free energy at 200, 300 and 400 °C with each gas at 1 bar, in eV": {"rev-vdW-DF2": [-5.39, -7.0, -7.3, -7.58], "r²SCAN+rVV10": [-5.57, -7.17, -7.47, -7.75], "optB88-vdW": [-5.54, -7.15, -7.45, -7.73], "RPBE": [-4.44, -6.05, -6.35, -6.63]}, "agreement": "The functionals agree on the sign at 300 °C, where they differ by up to 1.12 eV, or 16% of its mean size."}, "Al(CH3)2Cl": {"reaction": "4/3 RuAl(s) + Al(CH3)2Cl(g) → 2/3 Ru2Al3(s) + 1/3 AlCl3(s) + 1/2 C(s) + 3/2 CH4(g)", "electronic energy, and free energy at 200, 300 and 400 °C with each gas at 1 bar, in eV": {"rev-vdW-DF2": [-1.63, -1.45, -1.41, -1.38], "r²SCAN+rVV10": [-1.81, -1.62, -1.59, -1.55], "optB88-vdW": [-1.58, -1.39, -1.36, -1.32], "RPBE": [-1.16, -0.98, -0.95, -0.91]}, "agreement": "The functionals agree on the sign at 300 °C, where they differ by up to 0.64 eV, or 48% of its mean size."}, "H2": "none"}, "decomposition_in_the_gas": {"method": "Single points in Gaussian bases in our DFT code, on PBE0-D3(BJ) structures, for the single steps that a search with the learned potential OrbMol-v2 found likeliest. Saddles have transition-state theory's rates, and bonds that break without one a ceiling, from rejoining at every collision. The rates are for 10 Pa of the vapour in 100 Pa of N2, and are forward ones alone, so less is lost where the products rejoin. Surfaces, chains and routes of several steps aren't counted, and can be far faster. Against 5 measured rates of silanes' and aluminium alkyls' eliminations at high pressure, the rates were off by a mean factor of 18.1 in ωB97M-V, 19.8 in PBE0-D3(BJ) and 86.0 in r²SCAN-D4. As free-energy barriers, in ωB97M-V, 8 differences between them of over 0.2 eV (0.68 on average) were 29% off, and 100% had the right sign. So ωB97M-V missed our pass mark (tenfold, with differences under 50% off and 85% right in sign). No transition metal's rate was checked, nor the slowing at low pressure. These rates aren't in the simulation.", "Ru(C6H6)(chd)": {"fastest_at_400_°C": "Ru(C6H6)(chd) → Ru(chd) + C6H6", "doubts": ["A cyclic diene can pass its hydrogens to the metal and on to another ligand, or lose them as H2, in several steps, which the total lacks.", "Some of these results are doubtful; see the notes after them."], "log10 of a ceiling on the calculated channels' forward rate per second at 200, 300 and 400 °C": {"ωB97M-V": [-14.0, -8.3, -4.3], "PBE0-D3(BJ)": [-14.0, -8.3, -4.3], "r²SCAN-D4": [-15.0, -9.1, -5.0], "ωB97M(2)": [-20.2, -13.4, -8.6], "CCSD(T)": [-17.6, -11.3, -6.8]}, "notes_on_the_results": {"doubts": ["ωB97M-V's energy of Ru(C6H6)(chd) → Ru(chd) + C6H6 is 33 kJ/mol below CCSD(T)'s 338 (both electronic), so the main value is unsure.", "The energy of Ru(C6H6)(chd) → Ru(chd) + C6H6 by ωB97M(2) lies 47 kJ/mol outside the other functionals' 305 to 314 (all electronic). Either side may be wrong."]}}, "Al(CH3)2Cl": {"fastest_at_400_°C": "Al(CH3)2Cl → Al(CH3)Cl + CH3", "doubts": ["Some of these results are doubtful; see the notes after them."], "log10 of a ceiling on the calculated channels' forward rate per second at 200, 300 and 400 °C": {"ωB97M-V": [-21.8, -14.8, -9.9], "PBE0-D3(BJ)": [-19.4, -12.7, -8.2], "r²SCAN-D4": [-18.0, -11.5, -7.2], "ωB97M(2)": [-21.3, -14.4, -9.6], "CCSD(T)": [-20.6, -13.8, -9.1]}, "notes_on_the_results": {"doubts": ["The splitting of Al2(CH3)4Cl2 isn't counted as decomposition. In ωB97M-V, 0.942% of the formula units in 10 Pa are single Al(CH3)2Cl at 100 °C, and 100% at 400 °C. The total lacks their reactions with each other, and the oligomers' own channels."]}}, "H2": {"fastest_at_400_°C": "H2 → 2 H", "log10 of a ceiling on the calculated channels' forward rate per second at 200, 300 and 400 °C": {"ωB97M-V": [-39.8, -31.6, -25.8], "PBE0-D3(BJ)": [-38.0, -30.1, -24.5], "r²SCAN-D4": [-39.4, -31.3, -25.6], "ωB97M(2)": [-39.8, -31.6, -25.8], "CCSD(T)": [-40.2, -31.9, -26.1]}}}}, "simulated_growth": {"about": "Simulated every 25 °C. Growth is the metal's atoms a nm² in the last cycle, and counts from 0.15. It's unlimited, as in chemical vapour deposition, if it's over 30 or if a dose of the precursor by itself still deposits over a quarter as much after 200 to 1,900 s of it, on the shared steps, which lack any traps or routes that this cycle's add. That deposit may then still be changing, by tenfold or more. What one reactant deposits otherwise is named at about that share, and etching is a net loss of the metal. Such rates assume an endless supply of gas. Self-limited growth needn't be saturated, since the cycle may clear the residues that stop a reactant by itself. A window is where growth is self-limited, the metal's share of the deposit is within 9 at.% of the film's, the precursor doesn't go on depositing with its residues, and no foreign solid is named. One is named only if it's favoured at the end of every dose (in unlimited growth, of the precursor's), among the elements and the incomplete set of compounds, nearly all binary, that were calculated. The face also has to hold over one atom a nm² of each of its foreign elements, even if only in whole ligands, so a solid may be favoured within a window too. Of several, the one that gains most for each of its atoms is named, though another may be more stable. All four functionals put every checked deposition from a halide, a carbonyl or RuO4 too far uphill, by about half of its enthalpy's mean size, so a lack of growth, or etching, may be false even where they agree.", "doubt": "Any metal from the precursor by itself grows at this compound face's rates, though it would soon cover the face, so such growth may be false. The precursor's carbon has no sink in the model's main runs, so any that stays shuts the face, and limits the growth by assumption. A lack of deposition by the precursor alone, or a window's upper end, is therefore no sign that it's stable. In the other limit, if its carbon can also become graphite with no barrier, which may be too easy, the precursor alone first goes on depositing at 475 °C in rev-vdW-DF2. Only bare C atoms and chains become graphite, so any other fragments can jam the face, and delay that by over 100 K.", "rev-vdW-DF2": {"outcomes": {"50 °C": "no growth of RuAl", "75 to 425 °C": "no growth of RuAl, with solid C favoured", "450 °C": "self-limited growth, off the film's composition, with solid C favoured", "475 to 500 °C": "growth, off the film's composition, with solid C favoured; the co-reactant by itself, from the clean face, goes on depositing its own metal", "525 to 550 °C": "growth, off the film's composition; the co-reactant by itself, from the clean face, goes on depositing its own metal", "575 to 600 °C": "self-limited growth, off the film's composition", "625 to 650 °C": "unlimited growth, off the film's composition, with solid C favoured"}, "°C": [100, 150, 200, 250, 300, 350, 400], "Ru in a cycle": [0, 0, 0, 0, 0, 0.025, 0.063], "Al in a cycle": [0, 0, 0.028, 0, 0, 0.06, 0.16], "Ru from the precursor alone, with no sink for its carbon": [0, 0, 0, 0, 0, 0, 0.012], "Ru from the precursor alone, if its residues can form solids, and its carbon graphite, with no barrier": [0, 0, 0, 0, 0, 0, 0.015], "still_changing_in_the_last_cycle": "250 °C", "C left in broken ligands by its first dose": [5.5, 5.1, 3.8, 1.8, 1.6, 1.7, 1.9], "at_400_°C_where_the_cycles_give_no_growth": {"left_on_each_nm2": {"Ru(cyclo[CH2CHCHCHCHCH])*": 1.4, "Al*": 1.1, "Cl*": 0.94, "cyclo[CCCCHCHCH]*": 0.14}, "most_limiting_step": "Ru(chd)* → Ru* + chd*, in the dose and purge of H2. Its barrier on the bare face is 1.69 eV. Made ten times faster both ways, it raises the growth a few cycles later from 0.063 to 0.26, the most of 48 tried that pile up no residue. Over the last 20 of 200 more cycles the mean growth is 0.23 with that haste, and 0.063 without. It makes a bare adatom, which real growth may not need."}}, "r²SCAN+rVV10": {"outcomes": {"50 to 75 °C": "no growth of RuAl", "100 to 250 °C": "no growth of RuAl, with solid C favoured", "275 °C": "no growth of RuAl, with solid C favoured; the co-reactant by itself, from the clean face, goes on depositing its own metal", "300 to 325 °C": "the cycles deposit an excess of the co-reactant's metal, with solid C favoured; the co-reactant by itself, from the clean face, goes on depositing its own metal", "350 to 550 °C": "the cycles deposit an excess of the co-reactant's metal, with solid Al4C3 favoured; the co-reactant by itself, from the clean face, goes on depositing its own metal", "575 °C": "the cycles deposit an excess of the co-reactant's metal, off the film's composition, with solid Al4C3 favoured; the co-reactant by itself, from the clean face, goes on depositing its own metal", "600 to 650 °C": "the cycles deposit an excess of the co-reactant's metal, off the film's composition; the co-reactant by itself, from the clean face, goes on depositing its own metal"}, "°C": [100, 150, 200, 250, 300, 350, 400], "Ru in a cycle": [0, 0, 0, 0, 0, 0, 0], "Al in a cycle": [0, 0, 0.0063, 0.033, 1.2, 14, 97], "Ru from the precursor alone, with no sink for its carbon": [0, 0, 0, 0, 0, 0, 0], "Ru from the precursor alone, if its residues can form solids, and its carbon graphite, with no barrier": [0, 0, 0, 0, 0, 0, 0], "atoms from Al(CH3)2Cl alone, in one dose after a long exposure of the clean face": [0, 0, 0.0052, 0.052, 1.2, 14, 97], "still_changing_in_the_last_cycle": "250 °C", "C left in broken ligands by its first dose": [0.32, 0.39, 0.44, 0.19, 0.015, 0.034, 0.13], "at_275_°C_where_the_cycles_give_no_growth": {"left_on_each_nm2": {"Al*": 5.6, "Cl*": 1.6, "Ru(cyclo[CH2CHCHCHCHCH])*": 1.3, "AlCl3*": 0.17}, "most_limiting_step": "The face is still slowly filling with C, of which the doses remove less than they bring."}}, "optB88-vdW": {"outcomes": {"50 to 75 °C": "no growth of RuAl", "100 to 425 °C": "no growth of RuAl, with solid C favoured", "450 to 575 °C": "self-limited growth, off the film's composition, with solid C favoured", "600 °C": "self-limited growth, off the film's composition; a dose converts or removes nearly all of the main solid within reach, so the amounts may depend on that assumed depth", "625 to 650 °C": "unlimited growth, off the film's composition, with solid C favoured; a dose converts or removes nearly all of the main solid within reach, so the amounts may depend on that assumed depth"}, "°C": [100, 150, 200, 250, 300, 350, 400], "Ru in a cycle": [0, 0, 0, 0, 0, 0, 0.0052], "Al in a cycle": [0, 0, 0.022, 0, 0, 0.0059, 0.011], "Ru from the precursor alone, with no sink for its carbon": [0, 0, 0, 0, 0.0071, 0.025, 0.014], "Ru from the precursor alone, if its residues can form solids, and its carbon graphite, with no barrier": [0, 0, 0, 0, 0.0071, 0.025, 0.021], "still_changing_in_the_last_cycle": "225 and 400 °C", "C left in broken ligands by its first dose": [8.7, 8.3, 7.6, 5.8, 4.9, 4.9, 5.0], "at_400_°C_where_the_cycles_give_no_growth": {"left_on_each_nm2": {"cyclo[CCCCHCHCH]*": 1.6, "Cl*": 1.5, "cyclo[CCCHCHCHCH]*": 1.1, "Ru(cyclo[CH2CHCHCHCHCH])*": 0.12}, "most_limiting_step": "H2* → 2 H*, in the dose and purge of H2. Its barrier on the bare face is 0.91 eV. Made ten times faster both ways, it raises the growth a few cycles later from 0.0044 to 0.35, the most of 36 tried that pile up no residue. Over the last 20 of 200 more cycles the mean growth is 0.39 with that haste, and 0.00072 without."}}, "RPBE": {"outcomes": {"50 to 75 °C": "no growth of RuAl", "100 to 250 °C": "no growth of RuAl, with solid C favoured", "275 °C": "no growth of RuAl; the co-reactant by itself, from the clean face, goes on depositing its own metal", "300 to 525 °C": "the cycles deposit an excess of the co-reactant's metal; the co-reactant by itself, from the clean face, goes on depositing its own metal", "550 °C": "the cycles deposit an excess of the co-reactant's metal", "575 to 650 °C": "no growth of RuAl"}, "°C": [100, 150, 200, 250, 300, 350, 400], "Ru in a cycle": [0, 0, 0, 0, 0, 0, 0], "Al in a cycle": [0, 0.0068, 0.015, 0.16, 2.5, 22, 96], "Ru from the precursor alone, with no sink for its carbon": [0, 0, 0, 0, 0, 0, 0], "Ru from the precursor alone, if its residues can form solids, and its carbon graphite, with no barrier": [0, 0, 0, 0, 0, 0, 0], "atoms from Al(CH3)2Cl alone, in one dose after a long exposure of the clean face": [0, 0, 0.015, 0.14, 2.3, 22, 96], "still_changing_in_the_last_cycle": "175 and 225 to 250 °C", "C left in broken ligands by its first dose": [0, 0, 0, 0, 0, 0, 0], "at_275_°C_where_the_cycles_give_no_growth": {"left_on_each_nm2": {"Al*": 5.8, "CH3*": 0.95}}}, "rev-vdW-DF2, if every adsorbate crowds every other": {"50 to 75 °C": "no growth of RuAl", "100 to 325 °C": "no growth of RuAl, with solid C favoured", "350 to 375 °C": "no growth of RuAl, with solid C favoured; the co-reactant by itself, from the clean face, goes on depositing its own metal", "400 to 550 °C": "the cycles deposit an excess of the co-reactant's metal, with solid C favoured; the co-reactant by itself, from the clean face, goes on depositing its own metal", "575 to 650 °C": "the cycles deposit an excess of the co-reactant's metal; the co-reactant by itself, from the clean face, goes on depositing its own metal"}, "rev-vdW-DF2, if a metal atom can join or leave the film with one halogen, as at a kink": {"50 °C": "no growth of RuAl", "75 to 425 °C": "no growth of RuAl, with solid C favoured", "450 °C": "self-limited growth, off the film's composition, with solid C favoured", "475 to 500 °C": "growth, off the film's composition, with solid C favoured; the co-reactant by itself, from the clean face, goes on depositing its own metal", "525 to 550 °C": "growth, off the film's composition; the co-reactant by itself, from the clean face, goes on depositing its own metal", "575 to 600 °C": "self-limited growth, off the film's composition", "625 to 650 °C": "unlimited growth, off the film's composition, with solid C favoured"}}, "one_simulated_cycle": {"about": "Cycle 33 of rev-vdW-DF2's simulation at 450 °C, on each nm². Only the largest amounts are given.", "doses": [{"dose": "Ru(C6H6)(chd)", "gases_given_off_less_taken_up": {"H2(g)": 0.17, "Ru(C6H6)(chd)(g)": -0.17, "C6H6(g)": 0.15, "AlCl(g)": 0.055, "chd(g)": 0.019, "C2H2(g)": 0.0061}, "left_after_its_purge": {"Al*": 1.4, "Ru(cyclo[CH2CHCHCHCHCH])*": 0.93, "cyclo[CCCCHCHCH]*": 0.55, "cyclo[CCCHCHCHCH]*": 0.11, "Cl*": 0.052}, "change_in_solids": {"RuAl2(s)": 0.13}}, {"dose": "Al(CH3)2Cl", "gases_given_off_less_taken_up": {"Al(CH3)2Cl(g)": -46000, "Al(CH3)Cl2(g)": 23000, "Al(CH3)3(g)": 23000, "CH3(g)": 290, "AlCl(g)": 140, "AlH(CH3)2(g)": 20, "[Al(CH3)2Cl]2(g)": -3.3}, "left_after_its_purge": {"C2*": 2.1, "Al*": 1.6, "cyclo[CCCCHCHCH]*": 1.1, "Ru(cyclo[CH2CHCHCHCHCH])*": 0.93, "Cl*": 0.58}, "change_in_solids": {"RuAl2(s)": -0.49, "Ru4Al13(s)": 0.12, "RuAl6(s)": 0.021}}, {"dose": "H2", "gases_given_off_less_taken_up": {"H2(g)": -2.9, "C2H2(g)": 2.1, "C6H6(g)": 0.54, "AlCl(g)": 0.47, "chd(g)": 0.04}, "left_after_its_purge": {"Al*": 1.5, "Ru(cyclo[CH2CHCHCHCHCH])*": 0.83, "cyclo[CCCCHCHCH]*": 0.51, "Cl*": 0.11, "cyclo[CCCHCHCHCH]*": 0.097}, "change_in_solids": {"RuAl2(s)": 0.46, "Ru4Al13(s)": -0.086}}]}, "simulated_window_up_to_400_°C": {"rev-vdW-DF2": "none", "r²SCAN+rVV10": "none", "optB88-vdW": "none", "RPBE": "none", "agreement": "No functional has one.", "rev-vdW-DF2, if every adsorbate crowds every other": "none", "rev-vdW-DF2, if a metal atom can join or leave the film with one halogen, as at a kink": "none"}}